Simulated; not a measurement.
{"step": "Ni(dmap)* → Ni(CH3N(CH3)CH2C(CH3)O)* + H*", "abbreviations": {"dmap": "1-dimethylamino-2-propoxide, C5H12NO"}, "face": "NiSi₂(111)", "about": "Part of a network of reactions for the thermal atomic layer deposition of NiSi2 on itself. The slab was cut from the crystal at rev-vdW-DF2's lattice (a = 5.437 Å), and is 10.9 Å thick, with its lowest 50% of atoms held and Si outermost. In rev-vdW-DF2 it had the lowest surface energy of 18 endings of 9 low-index faces that aren't polar, each in its smallest cell, at chemical potentials midway between those of the film's equilibria with its two neighbouring solids. In rev-vdW-DF2's tests of this slab with Cl, CO and an adatom, a finer k-mesh than the energies' moved an energy of adsorption by up to 0.02 eV (2.5%), a wider cell (where the site was the same) by 0.009 eV (1.1%), and more held layers by 0.01 eV (1.2%), where the percentages are of those energies' mean size.", "method": "Plane-wave PAW DFT in our DFT code. rev-vdW-DF2 made the structures and vibrations, from starts that learned potentials proposed, and r²SCAN+rVV10, optB88-vdW and RPBE are single points on those structures. optB88-vdW is close kin to rev-vdW-DF2, so their agreement shows little, and RPBE has no dispersion, so it binds large fragments too weakly. A star marks what is adsorbed. Each fragment is alone in its cell on a clean face, where a film that grows is crowded and rough. Energies are electronic, with no zero-point energy unless they say so. The slab is Ni36Si72, with its lowest 54 atoms held, in a cell of 1.15 nm² by 30 Å, with a dipole correction. Its k-mesh is 2×2 shifted for structures and 3×3 shifted for energies, which are extrapolated from a Gaussian smearing of 0.2 eV. Each energy had a search for lower electronic states. rev-vdW-DF2's also tested for a magnet, and the other methods have spin only where it found one. Wavenumbers are with the slab held still, so by the reduced mass the stretch of a bond to one of its atoms is too low, by up to about half where that atom is much the lighter. Reactants and products are each at their lowest found, and apart, from runs that aren't among those timed here. Atoms count as bonded within 1.22 times the sum of their covalent radii plus 0.1 Å, and hollows of different stacking aren't told apart.", "search": "The learned potential PET-MAD began 18 scans and 40 guesses with the bonds half made, and refined the lowest, which it also tried at 24 other places. Another learned potential climbed from 32 copies of the lowest tops. DFT tried 1 of the lowest paths, and a lower one may exist. Moves between sites and conformers are taken to be faster than the step. One calculator jumped between all these structures, which is the likely cause of any warning on its trajectory's energy.", "known_errors": ["Against 15 barriers of small molecules on Ru, Rh, Ir and NiAl, derived from measurements (three are those of functionals that match molecular beams, one of them RPBE), the mean absolute error was 0.41 eV (46% of the mean size) in rev-vdW-DF2, 0.50 (55%) in r²SCAN+rVV10, 0.35 (39%) in optB88-vdW and 0.16 (18%) in RPBE. On average rev-vdW-DF2 put the 7 from the gas 0.56 eV (77%) too low, the 5 splittings on the surface 0.29 eV (31%) too low and the 3 recombinations 0.28 eV (22%) too high. In rev-vdW-DF2, 29 differences between them of over 0.2 eV (0.87 on average) were 58% off, and 86% had the right sign. So rev-vdW-DF2 missed our pass mark (0.2 eV and 25%, with differences under 50% off and 85% right in sign). RPBE met it. Trends between faces are barely tested. No measured case had a halogen, a precursor or a large ligand, or was on Mo or a silicide.", "In all 26 whole reactions that were checked against tabulated enthalpies (of metal halides, carbonyls and RuO₄), all four methods put the way from the gaseous precursor to the film too far uphill, by a mean 1.6 to 1.9 eV a molecule (47% to 57% of the mean size). Their spread doesn't show this error, and how it's shared among the steps is unknown.", "A random 162 steps were searched again on PET-MAD alone, about three times as hard and from another seed. In rev-vdW-DF2 its top was over 0.1 eV lower (about 14% of a typical barrier) in 24, and that much higher in 11. Only 10 of the lower ones were converged saddles that lead to the products, and those were at most 0.5 eV lower.", "As a test of the program alone, VASP made r²SCAN+rVV10 single points on the same structures for 1099 steps of smaller fragments without spin. Its barriers differed from our DFT code's by a mean 0.004 eV (0.6% of their mean size), and by at most 0.03."], "outcome": "The top is a saddle that was converged on DFT's forces, with a negative curvature along its mode. DFT relaxations from its two sides gave the structures before and after it. Those could stop at 0.05 eV/Å, so either may be a shelf and no true minimum.", "top_above_the_reactants_eV": {"rev-vdW-DF2": 1.47, "r²SCAN+rVV10": 1.57, "optB88-vdW": 1.5, "RPBE": 1.53, "range": "0.10 eV, 7% of their mean size (0.10 eV without RPBE)"}, "reaction_energy_eV": {"rev-vdW-DF2": 0.64, "r²SCAN+rVV10": 0.72, "optB88-vdW": 0.63, "RPBE": 0.79, "range": "0.16 eV, 23% of their mean size (0.09 eV without RPBE)", "signs": "agree"}, "rates": {"about": "By transition-state theory, at kT/h over the highest in free energy of the top and the two sides, with no tunnelling, diffusion or count of equivalent paths. Where two fragments meet, a constant is per site, and is to be multiplied by both coverages. The adsorbate's atoms vibrate harmonically on a rigid slab, with imaginary modes and those under 50 cm⁻¹ raised to that, which understates the entropy of what is loosely bound.", "°C": [200, 300, 400], "forward": {"rev-vdW-DF2_zero_point_change_to_the_top_eV": -0.21, "rev-vdW-DF2_prefactor_over_the_top_at_300_°C_per_s": "8.5e+12", "log10_rate_constant_per_s": {"rev-vdW-DF2": [-0.5, 1.9, 3.6], "r²SCAN+rVV10": [-1.6, 1.0, 2.9], "optB88-vdW": [-0.9, 1.6, 3.4], "RPBE": [-1.2, 1.3, 3.2], "range": [1.1, 0.9, 0.7], "range_without_RPBE": [1.1, 0.9, 0.7]}}, "backward": {"rev-vdW-DF2_zero_point_change_to_the_top_eV": -0.07, "rev-vdW-DF2_prefactor_over_the_top_at_300_°C_per_s": "3.5e+13", "log10_rate_constant_per_s": {"rev-vdW-DF2": [5.3, 6.8, 7.9], "r²SCAN+rVV10": [5.2, 6.7, 7.8], "optB88-vdW": [4.9, 6.5, 7.6], "RPBE": [6.3, 7.6, 8.6], "range": [1.4, 1.1, 1.0], "range_without_RPBE": [0.4, 0.3, 0.3]}}}, "in_rev-vdW-DF2": {"apart": {"Ni(dmap)*": "Ni to 3 Ni and 4 Si; O to 1 Si", "Ni(CH3N(CH3)CH2C(CH3)O)*": "Ni to 3 Ni and 4 Si; O to 1 Si; N to 1 Si", "H*": "H to 1 Si"}, "along_the_path": {"before": {"eV_against_the_top_on_the_structures_mesh": -1.34, "parting_C6–H7_Å": 1.11, "bonded": "Ni to 3 Ni and 4 Si; O to 1 Si"}, "top": {"eV_against_the_top_on_the_structures_mesh": 0.0, "parting_C6–H7_Å": 1.97, "bonded": "Ni to 3 Ni and 4 Si; H to 1 Si; O to 1 Si"}, "after": {"eV_against_the_top_on_the_structures_mesh": -0.11, "parting_C6–H7_Å": 3.33, "bonded": "Ni to 3 Ni and 4 Si; H to 1 Si; O to 1 Si"}}, "at_the_top": {"bonds_to_the_slab_Å": {"Ni1–Si(s)": [2.23, 2.31, 2.31, 2.33], "Ni1–Ni(s)": [2.58, 2.6, 2.62], "H7–Si(s)": [1.57], "O8–Si(s)": [1.82]}, "own_bonds_Å": {"C2–C6": 1.49, "C6–O8": 1.3, "C6–C9": 1.51, "Ni1–N12": 2.09, "C9–N12": 1.49, "N12–C13": 1.48, "N12–C17": 1.48}, "bader_charge_e": -1.02, "bader_charges_e": {"Ni1": -0.13, "C2": 0.03, "C6": 0.69, "O8": -1.3, "C9": 0.28, "N12": -0.91, "C13": 0.29, "C17": 0.29}, "work_function_eV": {"clean": 4.74, "with_it": 3.27}, "d_band_centre_of_the_bonded_atoms_when_clean_eV": -2.67, "largest_move_of_a_slab_atom_Å": 0.26, "wavenumbers_cm-1": "358i 70 87 96 131 153 171 188 190 206 232 250 252 259 269 313 366 368 460 480 543 620 732 799 844 891 967 979 989 1006 1084 1121 1146 1190 1216 1261 1286 1345 1361 1387 1388 1413 1418 1423 1427 1430 1445 1452 1578 2812 2872 2885 2886 2894 2983 2998 3014 3035 3038 3062", "structure_Å": "Ni1 0.00 0.00 0.61; C2 -2.33 -3.18 3.60; H3 -1.61 -3.48 4.38; H4 -2.66 -4.10 3.08; H5 -3.20 -2.71 4.09; C6 -1.67 -2.26 2.63; H7 -3.31 -2.16 1.54; O8 -0.86 -2.82 1.78; C9 -1.61 -0.79 2.94; H10 -1.89 -0.65 4.00; H11 -2.35 -0.23 2.33; N12 -0.30 -0.11 2.68; C13 0.81 -0.79 3.39; H14 0.62 -0.80 4.48; H15 0.94 -1.81 3.02; H16 1.74 -0.23 3.20; C17 -0.41 1.27 3.20; H18 0.51 1.82 2.97; H19 -0.56 1.25 4.30; H20 -1.25 1.78 2.72; Si(s) 0.03 0.01 -1.62; Ni(s) -1.90 -1.06 -0.83; Ni(s) 1.92 -1.14 -0.68; Ni(s) 0.03 2.22 -0.74; Si(s) 1.96 1.11 0.07; Si(s) -0.15 -2.27 0.20; Si(s) -1.94 1.13 -0.01; Si(s) -3.78 -2.20 0.03"}}, "run_times": ["a search for a fragment's poses with the learned potential PET-MAD (128 atoms): 1,087 s on 16 vCPUs (AMD EPYC).", "a search for a step's saddles with the learned potential PET-MAD (128 atoms): 833 s on 16 vCPUs (AMD EPYC).", "rev-vdW-DF2 search for a saddle and its ends in our DFT code, with the learned potential PET-MAD choosing the steps (128 atoms): 2,118 s on 16 vCPUs (Intel Xeon).", "rev-vdW-DF2 relaxation of a slab in our DFT code (108 atoms): 33 s on 16 vCPUs (AMD EPYC).", "rev-vdW-DF2 single point on a slab in our DFT code, with a search for lower electronic states, 3 runs (108 to 128 atoms): 26 to 358 s each on 16 vCPUs (AMD EPYC).", "r²SCAN+rVV10 single point on a slab in our DFT code, with a search for lower electronic states, 2 runs (108 to 128 atoms): 154 to 208 s each on 16 vCPUs (AMD EPYC).", "optB88-vdW single point on a slab in our DFT code, with a search for lower electronic states, 2 runs (108 to 128 atoms): 47 to 72 s each on 16 vCPUs (AMD EPYC).", "RPBE single point on a slab in our DFT code, with a search for lower electronic states, 2 runs (108 to 128 atoms): 34 to 51 s each on 16 vCPUs (AMD EPYC).", "searches for saddles and their ends with a learned potential, and not DFT (128 atoms): 12 s on one shared H100.", "rev-vdW-DF2 force constants of an adsorbate by finite differences in our DFT code, 4 runs (128 atoms): 546 to 830 s each on 16 vCPUs (AMD EPYC, Intel Xeon)."]}